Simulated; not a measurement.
{"material": "Ir(111) on WO₃(001) (monoclinic tungsten trioxide structure)", "family": "metal films on oxides and halides", "design": {"metal": "Ir(111)", "substrate": "WO3(001)"}, "interface": "Ir(111) on WO₃(001) (monoclinic tungsten trioxide structure)", "metal_structure": "fcc", "model": "A clean film on a clean face, at 0 K. It is strained to a common cell with at least six of its atoms to a layer, and never to a smaller one or a multiple of that, even where the two lattices match, so it usually meets the face at many different sites. The work of adhesion is the work to part them, or twice the metal's surface energy if that is less. The contact angle follows from it by the Young–Dupré equation.", "method": "r²SCAN+rVV10 with PAW at 450 eV, in the DFT code. The learned potential PET-MAD searched for the face's reconstruction and the film's placing, and DFT relaxed the lowest that it found, with the ceramic's lower half held and the film's outer layers rigid. There is no dipole correction. Each material's crystal and surface energy, and an insulator's band edges, were calculated once beforehand, and aren't among this design's timed runs.", "check_against_measurements": {"summary": "The work of adhesion was compared with published wetting, mostly read at second hand (Harding 1970, Ogino 1973, Li 1992, Gladkikh 2015, and others). Nearly all is of liquid drops, whose works were divided by 0.78, the median ratio of the liquids' measured tensions to the calculated surface energies. On 46 pairs, changes were 0.73 J/m² off, against 0.84 for predicting none, but changes of substrate alone were no better than predicting none, and Fe, Co and Ni on silica came out about 1 J/m² too low. So the least change is supported only for a change of metal. A single contact angle, fitted to all pairs, does better, at 0.60. Pairs that reacted in the laboratory were left out, though some are allowed here, such as Ti on MgO. The angle was not scored, and the height and the barrier are unchecked. Three pairs that were found later, on Y₂O₃ and BaTiO₃, were missed by 0.4 to 0.6 J/m², and leave those figures nearly as they are. Only 16 of the listed crystals were compared, so the rest are unchecked, as are films of Sb, Bi and compounds.", "properties": {"work of adhesion": {"bar": "missed, with an error in a change of 0.73 J/m² where at most 0.45 was allowed, and 73% of signs right where 80% were needed", "least_change_taken_as_resolved": "0.8 J/m²"}}, "failed": {"a work of adhesion's change between two substrates": "an error in a change of 0.68 J/m², against a bar of 0.45 and 0.60 for predicting no change"}}, "warnings": ["A barrier below about 1 eV may be no barrier at all, since r²SCAN's Fermi level stops near its own conduction edge, which lies up to 0.8 eV below HSE06's.", "There is no Hubbard U, and no spin unless the metal is a magnet, so electrons that pass to the oxide's cations are poorly described."], "work_of_adhesion_J_per_m2": 0.74, "work_to_part_J_per_m2": 0.74, "work_to_part_before_sides_relax_J_per_m2": 0.97, "work_to_part_by_PET_MAD_J_per_m2": 0.45, "given_back_as_sides_relax_J_per_m2": {"film": 0.03, "ceramic": 0.2}, "contact_angle_degrees": 138, "metal_surface_energy_J_per_m2": 2.91, "ceramic_surface_energy_mean_of_both_faces_J_per_m2": 0.64, "first_layer_above_highest_ceramic_atom_angstrom": 2.0, "first_layer_to_nearest_ceramic_atom": {"Ir–O": {"least_angstrom": 1.99, "mean_angstrom": 2.95, "film_atoms": 17, "film_atoms_near_the_least": 4, "near_means_within_angstrom": 0.35}, "Ir–W": {"least_angstrom": 3.71, "mean_angstrom": 4.27, "film_atoms": 17, "film_atoms_near_the_least": 4, "near_means_within_angstrom": 0.35}}, "in_the_top_angstrom_of_a_cell_of_the_bare_face": "2 O", "area_angstrom2": 108.2, "film_principal_strains": [0.0225, -0.0226], "angle_as_laid_between_film_shortest_in_plane_bond_and_face_shortest_repeat_degrees": 18.8, "k_mesh": [4, 2, 1], "electron_barrier_with_HSE06_edges_eV": 0.34, "ceramic_HSE06_gap_on_its_mesh_eV": 3.1, "barrier_range_over_the_middle_atoms_eV": 0.35, "barrier_definition": "The bulk's HSE06 conduction edge, lined up on the electrostatic potential at the slab's middle atoms, less the slab's r²SCAN+rVV10 Fermi level. The range is the span of those atoms' line-ups. That span is between single sites of a thin, relaxed slab, and isn't the mean's error. In 173 test designs the innermost atoms alone moved the mean by at most about 0.25 eV.", "bulk_HSE06_and_r2SCAN_edges_seconds_on_16_CPUs": 1172, "crystals": ["WO₃ is indexed in P21/c, with a = 7.277 Å, b = 7.432 Å, c = 10.402 Å, β = 132.9°, as DFT relaxed it. It started from the Crystallography Open Database's entry 2106382, which PET-MAD relaxed first."], "structure_relaxed_by_PET_MAD": {"cell_angstrom": [[7.277, 0.0, 0.0], [0.0, 14.865, 0.0], [0.0, 0.0, 35.483]], "elements": ["O", "O", "O", "O", "O", "O", "O", "O", "O", "O", "W", "W", "W", "W", "O", "O", "O", "O", "W", "W", "W", "W", "O", "O", "O", "O", "O", "O", "O", "O", "O", "O", "O", "O", "O", "O", "O", "O", "O", "O", "O", "O", "W", "W", "W", "W", "O", "O", "O", "O", "W", "W", "W", "W", "O", "O", "O", "O", "O", "O", "O", "O", "O", "O", "O", "O", "O", "O", "O", "O", "O", "O", "O", "O", "W", "W", "W", "W", "O", "O", "O", "O", "W", "W", "W", "W", "O", "O", "O", "O", "O", "O", "O", "O", "O", "O", "O", "O", "O", "O", "O", "O", "O", "O", "O", "O", "W", "W", "W", "W", "O", "O", "O", "O", "W", "W", "W", "W", "O", "O", "O", "O", "O", "O", "O", "O", "O", "O", "Ir", "Ir", "Ir", "Ir", "Ir", "Ir", "Ir", "Ir", "Ir", "Ir", "Ir", "Ir", "Ir", "Ir", "Ir", "Ir", "Ir", "Ir", "Ir", "Ir", "Ir", "Ir", "Ir", "Ir", "Ir", "Ir", "Ir", "Ir", "Ir", "Ir", "Ir", "Ir", "Ir", "Ir", "Ir", "Ir", "Ir", "Ir", "Ir", "Ir", "Ir", "Ir", "Ir", "Ir", "Ir", "Ir", "Ir", "Ir", "Ir", "Ir", "Ir", "Ir", "Ir", "Ir", "Ir", "Ir", "Ir", "Ir", "Ir", "Ir", "Ir", "Ir", "Ir", "Ir", "Ir", "Ir", "Ir", "Ir"], "positions_angstrom": [[2.496, 3.862, 5.516], [2.496, 11.294, 5.516], [5.544, 0.292, 5.5], [5.544, 7.724, 5.5], [6.014, 5.604, 7.262], [6.014, 13.036, 7.262], [0.443, 0.199, 7.166], [0.443, 7.631, 7.166], [0.349, 3.53, 7.195], [0.349, 10.962, 7.195], [5.916, 3.893, 7.898], [5.916, 11.325, 7.898], [2.147, 7.356, 7.901], [2.147, 14.789, 7.901], [2.436, 1.771, 7.266], [2.436, 9.203, 7.266], [1.993, 5.554, 7.687], [1.993, 12.986, 7.687], [2.249, 3.606, 7.164], [2.249, 11.038, 7.164], [5.81, 0.164, 7.158], [5.81, 7.596, 7.158], [4.001, 7.247, 7.718], [4.001, 14.679, 7.718], [4.058, 3.915, 7.767], [4.058, 11.347, 7.767], [5.695, 1.956, 7.661], [5.695, 9.389, 7.661], [6.216, 4.09, 9.584], [6.216, 11.522, 9.584], [1.895, 0.189, 9.588], [1.895, 7.621, 9.588], [6.154, 7.292, 9.467], [6.154, 14.724, 9.467], [1.942, 3.378, 9.484], [1.942, 10.81, 9.484], [2.492, 5.518, 11.187], [2.492, 12.951, 11.187], [4.108, 3.466, 11.165], [4.108, 10.898, 11.165], [4.07, 0.284, 11.188], [4.07, 7.716, 11.188], [2.287, 7.246, 11.736], [2.287, 14.679, 11.736], [5.888, 3.876, 11.767], [5.888, 11.308, 11.767], [6.212, 1.935, 11.24], [6.212, 9.367, 11.24], [5.605, 5.664, 11.728], [5.605, 13.096, 11.728], [5.929, 0.155, 11.164], [5.929, 7.587, 11.164], [2.243, 3.537, 11.184], [2.243, 10.969, 11.184], [0.48, 4.001, 11.773], [0.48, 11.433, 11.773], [0.415, 7.172, 11.783], [0.415, 14.605, 11.783], [2.046, 1.812, 11.741], [2.046, 9.245, 11.741], [2.609, 7.055, 13.41], [2.609, 14.488, 13.41], [5.633, 3.508, 13.427], [5.633, 10.941, 13.427], [2.61, 3.924, 13.506], [2.61, 11.356, 13.506], [5.634, 0.377, 13.523], [5.634, 7.81, 13.523], [6.173, 5.583, 15.222], [6.157, 13.02, 15.227], [0.573, 0.213, 15.139], [0.56, 7.645, 15.152], [0.473, 3.428, 15.157], [0.454, 10.878, 15.143], [5.969, 3.855, 15.722], [5.947, 11.292, 15.734], [2.338, 7.266, 15.74], [2.357, 14.7, 15.748], [2.618, 1.752, 15.226], [2.596, 9.197, 15.249], [2.051, 5.491, 15.682], [2.057, 12.927, 15.673], [2.327, 3.545, 15.148], [2.304, 10.988, 15.149], [5.994, 0.159, 15.177], [5.976, 7.595, 15.179], [4.172, 7.146, 15.734], [4.191, 14.584, 15.772], [4.131, 3.918, 15.763], [4.108, 11.343, 15.794], [5.784, 1.874, 15.762], [5.776, 9.314, 15.756], [6.27, 3.975, 17.47], [6.258, 11.427, 17.474], [2.106, 0.093, 17.486], [2.107, 7.547, 17.482], [6.316, 7.185, 17.314], [6.461, 14.614, 17.353], [2.044, 3.379, 17.315], [1.893, 10.854, 17.355], [2.594, 5.5, 19.181], [2.53, 12.915, 19.304], [4.191, 3.483, 19.228], [4.124, 10.948, 19.03], [4.271, 0.173, 19.044], [4.23, 7.638, 19.258], [2.396, 7.309, 19.592], [2.474, 14.76, 19.601], [6.027, 3.775, 19.589], [5.923, 11.192, 19.596], [6.284, 1.842, 19.238], [6.231, 9.283, 19.181], [5.776, 5.624, 19.576], [5.79, 13.061, 19.642], [6.142, 0.011, 19.018], [6.072, 7.455, 18.991], [2.336, 3.581, 18.994], [2.25, 11.014, 19.025], [0.653, 3.95, 19.669], [0.553, 11.318, 19.786], [0.489, 7.204, 19.693], [0.558, 14.653, 19.806], [2.216, 1.843, 19.589], [2.193, 9.275, 19.632], [2.503, 7.16, 21.337], [2.914, 14.756, 21.302], [5.961, 3.571, 21.331], [5.521, 10.878, 21.28], [7.682, 11.45, 23.44], [12.364, 10.579, 23.268], [9.771, 9.738, 23.418], [8.036, 14.072, 23.433], [12.784, 13.217, 23.437], [10.216, 12.308, 23.435], [8.482, 16.7, 23.425], [5.948, 15.799, 23.422], [10.604, 14.943, 23.296], [8.957, 19.298, 23.416], [6.341, 18.444, 23.32], [11.036, 17.582, 23.436], [9.373, 21.945, 23.318], [6.784, 21.092, 23.423], [11.5, 20.2, 23.442], [7.234, 23.694, 23.422], [11.992, 22.799, 23.436], [9.204, 11.151, 25.608], [6.632, 10.282, 25.597], [11.363, 9.428, 25.546], [9.623, 13.784, 25.594], [7.053, 12.908, 25.608], [11.773, 12.021, 25.586], [10.06, 16.394, 25.58], [7.478, 15.528, 25.612], [12.156, 14.664, 25.562], [10.474, 19.022, 25.613], [7.881, 18.166, 25.562], [12.624, 17.28, 25.588], [10.915, 21.656, 25.605], [8.363, 20.79, 25.557], [5.789, 19.893, 25.587], [8.792, 23.382, 25.575], [6.209, 22.525, 25.609], [10.746, 10.858, 27.769], [8.178, 9.984, 27.769], [5.61, 9.109, 27.769], [11.174, 13.481, 27.769], [8.606, 12.607, 27.769], [6.038, 11.732, 27.769], [11.602, 16.104, 27.769], [9.034, 15.23, 27.769], [6.466, 14.356, 27.769], [12.03, 18.728, 27.769], [9.462, 17.853, 27.769], [6.894, 16.979, 27.769], [12.459, 21.351, 27.769], [9.89, 20.476, 27.769], [7.322, 19.602, 27.769], [10.318, 23.1, 27.769], [7.75, 22.225, 27.769], [7.607, 11.441, 29.983], [12.316, 10.566, 29.983], [9.748, 9.692, 29.983], [8.035, 14.064, 29.983], [12.744, 13.19, 29.983], [10.176, 12.315, 29.983], [8.464, 16.687, 29.983], [5.895, 15.813, 29.983], [10.604, 14.938, 29.983], [8.892, 19.31, 29.983], [6.323, 18.436, 29.983], [11.032, 17.562, 29.983], [9.32, 21.934, 29.983], [6.751, 21.059, 29.983], [11.46, 20.185, 29.983], [7.179, 23.682, 29.983], [11.888, 22.808, 29.983]]}, "structure_relaxed_by_DFT": {"cell_angstrom": [[7.277, 0.0, 0.0], [0.0, 14.865, 0.0], [0.0, 0.0, 35.483]], "elements": ["O", "O", "O", "O", "O", "O", "O", "O", "O", "O", "W", "W", "W", "W", "O", "O", "O", "O", "W", "W", "W", "W", "O", "O", "O", "O", "O", "O", "O", "O", "O", "O", "O", "O", "O", "O", "O", "O", "O", "O", "O", "O", "W", "W", "W", "W", "O", "O", "O", "O", "W", "W", "W", "W", "O", "O", "O", "O", "O", "O", "O", "O", "O", "O", "O", "O", "O", "O", "O", "O", "O", "O", "O", "O", "W", "W", "W", "W", "O", "O", "O", "O", "W", "W", "W", "W", "O", "O", "O", "O", "O", "O", "O", "O", "O", "O", "O", "O", "O", "O", "O", "O", "O", "O", "O", "O", "W", "W", "W", "W", "O", "O", "O", "O", "W", "W", "W", "W", "O", "O", "O", "O", "O", "O", "O", "O", "O", "O", "Ir", "Ir", "Ir", "Ir", "Ir", "Ir", "Ir", "Ir", "Ir", "Ir", "Ir", "Ir", "Ir", "Ir", "Ir", "Ir", "Ir", "Ir", "Ir", "Ir", "Ir", "Ir", "Ir", "Ir", "Ir", "Ir", "Ir", "Ir", "Ir", "Ir", "Ir", "Ir", "Ir", "Ir", "Ir", "Ir", "Ir", "Ir", "Ir", "Ir", "Ir", "Ir", "Ir", "Ir", "Ir", "Ir", "Ir", "Ir", "Ir", "Ir", "Ir", "Ir", "Ir", "Ir", "Ir", "Ir", "Ir", "Ir", "Ir", "Ir", "Ir", "Ir", "Ir", "Ir", "Ir", "Ir", "Ir", "Ir"], "positions_angstrom": [[2.496, 3.862, 5.516], [2.496, 11.294, 5.516], [5.544, 0.292, 5.5], [5.544, 7.724, 5.5], [6.014, 5.604, 7.262], [6.014, 13.036, 7.262], [0.443, 0.199, 7.166], [0.443, 7.631, 7.166], [0.349, 3.53, 7.195], [0.349, 10.962, 7.195], [5.916, 3.893, 7.898], [5.916, 11.325, 7.898], [2.147, 7.356, 7.901], [2.147, 14.789, 7.901], [2.436, 1.771, 7.266], [2.436, 9.203, 7.266], [1.993, 5.554, 7.687], [1.993, 12.986, 7.687], [2.249, 3.606, 7.164], [2.249, 11.038, 7.164], [5.81, 0.164, 7.158], [5.81, 7.596, 7.158], [4.001, 7.247, 7.718], [4.001, 14.679, 7.718], [4.058, 3.915, 7.767], [4.058, 11.347, 7.767], [5.695, 1.956, 7.661], [5.695, 9.389, 7.661], [6.216, 4.09, 9.584], [6.216, 11.522, 9.584], [1.895, 0.189, 9.588], [1.895, 7.621, 9.588], [6.154, 7.292, 9.467], [6.154, 14.724, 9.467], [1.942, 3.378, 9.484], [1.942, 10.81, 9.484], [2.492, 5.518, 11.187], [2.492, 12.951, 11.187], [4.108, 3.466, 11.165], [4.108, 10.898, 11.165], [4.07, 0.284, 11.188], [4.07, 7.716, 11.188], [2.287, 7.246, 11.736], [2.287, 14.679, 11.736], [5.888, 3.876, 11.767], [5.888, 11.308, 11.767], [6.212, 1.935, 11.24], [6.212, 9.367, 11.24], [5.605, 5.664, 11.728], [5.605, 13.096, 11.728], [5.929, 0.155, 11.164], [5.929, 7.587, 11.164], [2.243, 3.537, 11.184], [2.243, 10.969, 11.184], [0.48, 4.001, 11.773], [0.48, 11.433, 11.773], [0.415, 7.172, 11.783], [0.415, 14.605, 11.783], [2.046, 1.812, 11.741], [2.046, 9.245, 11.741], [2.609, 7.055, 13.41], [2.609, 14.488, 13.41], [5.633, 3.508, 13.427], [5.633, 10.941, 13.427], [2.61, 3.924, 13.506], [2.61, 11.356, 13.506], [5.634, 0.377, 13.523], [5.634, 7.81, 13.523], [6.196, 5.591, 15.194], [6.179, 13.028, 15.197], [0.568, 0.253, 15.131], [0.553, 7.685, 15.144], [0.484, 3.423, 15.142], [0.463, 10.872, 15.133], [5.994, 3.846, 15.725], [5.97, 11.283, 15.739], [2.313, 7.294, 15.748], [2.333, 14.728, 15.752], [2.64, 1.767, 15.221], [2.616, 9.211, 15.245], [2.034, 5.51, 15.668], [2.039, 12.946, 15.656], [2.349, 3.568, 15.162], [2.324, 11.012, 15.163], [5.977, 0.144, 15.186], [5.958, 7.58, 15.188], [4.159, 7.146, 15.724], [4.181, 14.584, 15.764], [4.145, 3.958, 15.752], [4.118, 11.383, 15.784], [5.766, 1.887, 15.752], [5.754, 9.327, 15.746], [6.304, 3.978, 17.458], [6.284, 11.438, 17.465], [2.09, 0.116, 17.482], [2.092, 7.575, 17.481], [6.308, 7.184, 17.296], [6.458, 14.605, 17.33], [2.059, 3.404, 17.3], [1.906, 10.879, 17.337], [2.608, 5.512, 19.164], [2.547, 12.922, 19.297], [4.209, 3.466, 19.209], [4.136, 10.927, 18.996], [4.278, 0.174, 19.02], [4.234, 7.639, 19.266], [2.392, 7.35, 19.596], [2.474, 14.802, 19.604], [6.047, 3.738, 19.587], [5.932, 11.155, 19.598], [6.298, 1.826, 19.236], [6.245, 9.274, 19.168], [5.785, 5.604, 19.546], [5.79, 13.042, 19.626], [6.142, -0.024, 19.008], [6.07, 7.426, 18.986], [2.358, 3.621, 18.984], [2.266, 11.052, 19.014], [0.661, 3.943, 19.663], [0.549, 11.313, 19.777], [0.496, 7.194, 19.676], [0.574, 14.638, 19.793], [2.223, 1.851, 19.575], [2.195, 9.285, 19.63], [2.477, 7.166, 21.33], [2.944, 14.782, 21.29], [5.978, 3.573, 21.324], [5.497, 10.848, 21.269], [7.68, 11.477, 23.353], [12.373, 10.604, 23.246], [9.77, 9.753, 23.341], [8.032, 14.096, 23.352], [12.785, 13.238, 23.352], [10.207, 12.324, 23.353], [8.48, 16.719, 23.347], [5.94, 15.821, 23.347], [10.61, 14.962, 23.256], [8.942, 19.321, 23.338], [6.338, 18.465, 23.281], [11.031, 17.606, 23.351], [9.381, 21.966, 23.284], [6.784, 21.111, 23.339], [11.492, 20.213, 23.36], [7.23, 23.708, 23.343], [11.976, 22.823, 23.35], [9.2, 11.169, 25.524], [6.623, 10.299, 25.51], [11.353, 9.434, 25.47], [9.616, 13.796, 25.51], [7.05, 12.919, 25.517], [11.769, 12.041, 25.499], [10.052, 16.407, 25.498], [7.478, 15.547, 25.52], [12.158, 14.676, 25.486], [10.476, 19.04, 25.519], [7.88, 18.181, 25.489], [12.613, 17.294, 25.503], [10.907, 21.674, 25.518], [8.352, 20.799, 25.481], [5.779, 19.912, 25.504], [8.783, 23.404, 25.497], [6.205, 22.54, 25.518], [10.742, 10.874, 27.686], [8.174, 10.0, 27.686], [5.606, 9.125, 27.686], [11.17, 13.497, 27.686], [8.602, 12.623, 27.686], [6.034, 11.748, 27.686], [11.598, 16.12, 27.686], [9.03, 15.246, 27.686], [6.462, 14.372, 27.686], [12.026, 18.744, 27.686], [9.458, 17.869, 27.686], [6.89, 16.995, 27.686], [12.455, 21.367, 27.686], [9.886, 20.492, 27.686], [7.318, 19.618, 27.686], [10.314, 23.116, 27.686], [7.746, 22.241, 27.686], [7.603, 11.457, 29.899], [12.312, 10.582, 29.899], [9.744, 9.708, 29.899], [8.031, 14.08, 29.899], [12.74, 13.206, 29.899], [10.172, 12.331, 29.899], [8.46, 16.703, 29.899], [5.891, 15.829, 29.899], [10.6, 14.954, 29.899], [8.888, 19.326, 29.899], [6.319, 18.452, 29.899], [11.028, 17.578, 29.899], [9.316, 21.95, 29.899], [6.747, 21.075, 29.899], [11.456, 20.201, 29.899], [7.175, 23.698, 29.899], [11.884, 22.824, 29.899]]}, "run_times": ["search of a film's placings with PET-MAD (196 atoms): 226 s on 16 vCPUs (AMD EPYC).", "r²SCAN+rVV10 relaxation of a slab, 5 runs (68 to 196 atoms): 55 to 1,342 s each on 16 vCPUs (AMD EPYC).", "r²SCAN+rVV10 levels of a slab (196 atoms): 209 s on 16 vCPUs (AMD EPYC)."]}